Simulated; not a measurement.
{"formula": "Fe2Pd9Cu", "space_group": "P4/mmm", "property": "electric field gradients and quadrupole couplings", "method": {"name": "r²SCAN", "program": "our DFT code", "known_error": "In our tests on 74 crystals, none a known magnet or with a U, 83 quadrupole couplings lay typically 10% from the measured ones, but small ones can be far off, and in four salts with nearly degenerate d orbitals Fe's Mössbauer splittings were mostly 1.6 to 3 times too large."}, "notes": ["The gradients are for atoms at rest. Vzz is the tensor's principal value of largest size. A coupling is the size of eQVzz/h, for the isotope's tabulated quadrupole moment Q (Stone, IAEA, INDC(NDS)-0833, 2021). A site's number counts its element's sites in the structure's order.", "The gradients are those of the magnetic state, whose order, uneven filling of the orbitals or slight distortion can give a site a gradient or an asymmetry that the structure's symmetry forbids. Where it makes a site's atoms differ, the largest is given. An NQR line leaves out the hyperfine field of that order, which would split it.", "The remaining notes are on the crystal's structure and ground state.", "r²SCAN puts the magnetic metals Cr, Fe and Co too low in energy beside many of their compounds, so one that has been made can seem unstable, most of all where that element is among its competing phases.", "r²SCAN can give a metal moments that are too large, or that the real one lacks, and can choose the wrong order."], "caution": "Some of these results are doubtful; see the notes after them.", "values": {"sites": {"Fe": {"Vzz_1e21_V_per_m2": -0.27, "asymmetry": 0.0}, "Pd1": {"Vzz_1e21_V_per_m2": null}, "Pd2": {"Vzz_1e21_V_per_m2": -2.55, "asymmetry": 0.25, "isotope": "105Pd", "quadrupole_coupling_size_MHz": 40.6, "highest_NQR_line_MHz": 12.0}, "Pd3": {"Vzz_1e21_V_per_m2": -2.73, "asymmetry": 0.0, "isotope": "105Pd", "quadrupole_coupling_size_MHz": 43.6, "highest_NQR_line_MHz": 13.1}, "Pd4": {"Vzz_1e21_V_per_m2": -1.92, "asymmetry": 0.35, "isotope": "105Pd", "quadrupole_coupling_size_MHz": 30.6, "highest_NQR_line_MHz": 8.96}, "Cu": {"Vzz_1e21_V_per_m2": 0.48, "asymmetry": 0.0, "Vzz_axis": "along c", "isotope": "63Cu", "quadrupole_coupling_size_MHz": 2.55, "highest_NQR_line_MHz": 1.27}}}, "structure": {"cell": {"a": 3.859, "c": 11.53}, "sites": [["Fe", "2g", 0, 0, 0.3293], ["Pd", "1c", 0.5, 0.5, 0], ["Pd", "2e", 0, 0.5, 0.5], ["Pd", "2h", 0.5, 0.5, 0.3342], ["Pd", "4i", 0, 0.5, 0.1681], ["Cu", "1a", 0, 0, 0]], "relaxed_in": "r²SCAN", "starting_structure": "a calculated one from the Alexandria database"}, "ground_state": {"method": "r²SCAN", "program": "our DFT code", "energy_above_hull_meV_per_atom": 22, "magnetic_order": "ferromagnetic"}, "notes_on_the_results": {"notes": ["In 10²¹ V/m², Vzz comes out as −0.01 (asymmetry 0.00) at Pd1. That isn't given as a value, since it changes much with the k-points.", "By Löwdin's projections, Cu's d orbitals hold 9.76 electrons, and dxy + dx²−y² − (dxz + dyz)/2 − dz² is 0.00, with z along the axis of Vzz. These counts move charge from anions to cations, so they compare only between sites with like neighbours, and to about 0.03 electron. A positive imbalance makes Vzz more positive, but uneven p orbitals, which aren't counted, often outweigh it.", "The gradient at Pd2, Pd3 and Pd4 is what is left of large parts that cancel. In our repeats of gradients over 0.3 × 10²¹ V/m² that passed our other checks, our DFT code's and VASP's sizes differed by over a quarter at 3 of 36 sites of Pd and 12 of 55 of Pt.", "At Fe, Pd2, Pd3 and Pd4, a coarser mesh of k-points may change the gradient by up to a quarter, or by 0.04 × 10²¹ V/m² where it is small."]}, "run_times": {"this_property": ["Our DFT code, r²SCAN single point with electric field gradients, 2 runs (12 atoms, spin-polarised): 35 s (486 k-points) and 59 s (1,152 k-points) on 16 vCPUs (AMD EPYC).", "Our DFT code, r²SCAN single point (12 atoms, 648 k-points, spin-polarised): 32 s on 16 vCPUs (AMD EPYC).", "Together these used 34 vCPU-minutes."]}}